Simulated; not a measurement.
{"formula": "Zn2Ge3O8", "space_group": "P4_332", "property": "band gap", "method": {"name": "HSE06, without phonons or spin–orbit coupling, but for the values that name the coupling", "program": "dft"}, "structure": {"cell": {"a": 8.217}, "sites": [["Zn", "8c", 0.0027, 0.0027, 0.0027], ["Ge", "12d", 0.125, 0.3714, 0.8786], ["O", "8c", 0.3877, 0.3877, 0.3877], ["O", "24e", 0.0986, 0.1394, 0.3959]], "relaxed_in": "r²SCAN", "starting_structure": "a calculated one from the Materials Project"}, "values": {"band_gap_eV": 4.58, "gap_type": "indirect", "valence_top_at": "M", "conduction_bottom_at": "Γ", "least_direct_gap_eV": 4.63, "least_direct_gap_at": "Γ", "band_gap_with_spin_orbit_eV": 4.58}, "ground_state": {"method": "r²SCAN", "program": "dft", "energy_above_hull_meV_per_atom": 5, "band_gap_eV": 3.35, "magnetic_order": "none"}, "notes_on_the_results": {"notes": ["Spin–orbit coupling doesn't change the gap in r²SCAN on this structure, and so is taken not to change HSE06's."], "on_the_method": {"known_error": "In our tests on crystals other than halides to which it gave 4 to 6 eV, HSE06 missed 14 measured band gaps by 0.4 eV on average, nearly always too narrow, and 28 edges of absorption by as much, either way."}}, "run_times": {"this_property": ["HSE06 single point with band energies (52 atoms, 3×3×3 k-mesh, bands at 1 k-point): 81 s on 32 vCPUs (AMD EPYC).", "r²SCAN+SOC single point with band energies (52 atoms, 3×3×3 k-mesh, with a search for the band edges): 26 min on 16 vCPUs (AMD EPYC).", "Together these used 7.6 vCPU-hours.", "Of these, the runs added for a study of the band edges with spin–orbit coupling used 6.9 vCPU-hours."]}}